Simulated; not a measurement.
{"formula": "Li3TaO4", "space_group": "Pmn2_1", "property": "spin–orbit splittings at the band edges", "method": {"name": "r²SCAN with spin–orbit coupling", "program": "dft", "known_error": "In our tests on 11 semiconductors with no atom heavier than tellurium, r²SCAN's split-off energies were typically 5% under the measured ones (in Carrier and Wei, arXiv:cond-mat/0403409), while its gaps are usually too narrow, and its spin splittings have had only one test against measurement (Sakano et al., arXiv:1205.3005)."}, "notes": ["The bands, and so the gap, were made self-consistent with spin–orbit coupling, with no atom moved.", "Coordinates of k are in the reciprocal axes of the conventional cell.", "The remaining notes are on the crystal's structure and ground state.", "In a wide-gap oxide of Ti, V, Nb, Ta, Mo or W, the gap in r²SCAN is typically 0 to 15% below the measured edge of absorption, by our tests."], "caution": "The crystal's structure or ground state is in some doubt; see the notes after the results.", "values": {"r²SCAN_gap_without_the_coupling_eV": 6.04, "r²SCAN_gap_with_the_coupling_eV": 6.01, "valence_top_at": "near k = (0.5, 0.29, 0.5)", "conduction_bottom_at": "Γ", "valence_spin_splitting_meV": 58, "conduction_spin_splitting_meV": 0, "conduction_spin_splitting_coefficient_α_eV_Å": "under 0.05"}, "measured": ["Measured on Li3TaO4 (alloy, Fm-3m): band gap 4.65 eV."], "structure": {"cell": {"a": 6.51, "b": 5.605, "c": 4.895}, "sites": [["Li", "2a", 0, 0.187, 0], ["Li", "4b", 0.2456, 0.3397, 0.4984], ["Ta", "2a", 0, 0.8366, 0.5053], ["O", "2a", 0, 0.1542, 0.3977], ["O", "2a", 0, 0.8344, 0.8848], ["O", "4b", 0.2355, 0.6758, 0.3968]], "relaxed_in": "r²SCAN", "starting_structure": "a calculated one from the Alexandria database"}, "ground_state": {"method": "r²SCAN", "program": "dft", "energy_above_hull_meV_per_atom": 42, "magnetic_order": "none"}, "notes_on_the_results": {"notes": ["Without the coupling, neither edge is a threefold level that lies clear of the other bands, so no split-off energy is given.", "Spins at the valence edge: the next level's spin isn't opposed to the edge's. The edge and the nearest level with an opposed spin lie 58 meV apart. The edge is a valley away from the k-points at which time reversal makes them meet, so it has no linear coefficient.", "Spins at the conduction edge: the band's two branches lie within 1 meV of each other. Near Γ they have no splitting that is linear in k, or one with a coefficient under 0.05 eV Å. The fit gives about 0.028, which is too small to be resolved here.", "The remaining notes are on the crystal's structure and ground state.", "The crystal lies 42 meV per atom above another structure of this formula, a measured one (COD 2202041) in space group C2/c."]}, "run_times": {"this_property": ["r²SCAN+SOC single point with band energies (16 atoms, 48 k-points, with a search for the band edges over many further k-points): 27 s on 16 vCPUs (AMD EPYC)."]}}